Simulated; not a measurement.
{"formula": "AgInGa4Te8", "space_group": "C2", "property": "electric field gradients and quadrupole couplings", "method": {"name": "r²SCAN+rVV10", "program": "dft", "known_error": "In our tests on 74 crystals, 83 quadrupole couplings of various elements lay typically 10% from the measured ones, and within 25% four times in five, though small ones can be far off."}, "notes": ["The gradients are for atoms at rest. Vzz is the tensor's principal value of largest size. A coupling is the size of eQVzz/h, for the isotope's tabulated quadrupole moment Q (Stone, IAEA, INDC(NDS)-0833, 2021). A site's number counts its element's sites in the structure's order.", "Spin–orbit coupling is left out, which can move the gradients at and beside In and Te. In our tests it moved some heavy elements' by next to nothing, and Bi's in Bi₂Se₃ by over half.", "The remaining notes are on the crystal's structure and ground state.", "r²SCAN+rVV10 puts Cu's and Ag's filled d levels too high, so such a compound's gap is typically 0.6 to 1.1 eV too narrow, and can close.", "With spin–orbit coupling a gap in r²SCAN+rVV10 is usually too narrow, so it needn't be nearer the real one than the gap without."], "caution": "Some of these results are doubtful; see the notes after them.", "structure": {"cell": {"a": 8.652, "b": 11.828, "c": 8.65, "beta": 90.25}, "sites": [["Ag", "2a", 0, 0, 0], ["In", "2b", 0, 0.5052, 0.5], ["Ga", "2a", 0, 0.5145, 0], ["Ga", "2b", 0, 0.99, 0.5], ["Ga", "4c", 0.2379, 0.7528, 0.2463], ["Te", "4c", 0.0079, 0.366, 0.2352], ["Te", "4c", 0.0204, 0.8635, 0.7429], ["Te", "4c", 0.2319, 0.1395, 0.4861], ["Te", "4c", 0.2452, 0.6398, 0.9879]], "relaxed_in": "r²SCAN+rVV10", "starting_structure": "a guess, made by putting other elements into another crystal's structure, and relaxing or resizing it with learned potentials"}, "values": {"sites": {"Ag": {"Vzz_1e21_V_per_m2": -0.91, "asymmetry": 0.03}, "In": {"Vzz_1e21_V_per_m2": -1.42, "asymmetry": 0.95, "isotope": "115In", "quadrupole_coupling_size_MHz": 26.5, "highest_NQR_line_MHz": 4.07}, "Ga1": {"Vzz_1e21_V_per_m2": 4.2, "asymmetry": 0.91, "Vzz_axis": "along c", "isotope": "69Ga", "quadrupole_coupling_size_MHz": 17.4, "highest_NQR_line_MHz": 9.81}, "Ga2": {"Vzz_1e21_V_per_m2": 4.25, "asymmetry": 0.84, "Vzz_axis": "along a", "isotope": "69Ga", "quadrupole_coupling_size_MHz": 17.6, "highest_NQR_line_MHz": 9.76}, "Ga3": {"Vzz_1e21_V_per_m2": 3.7, "asymmetry": 0.99, "isotope": "69Ga", "quadrupole_coupling_size_MHz": 15.3, "highest_NQR_line_MHz": 8.82}, "Te1": {"Vzz_1e21_V_per_m2": -27.1, "asymmetry": 0.04}, "Te2": {"Vzz_1e21_V_per_m2": -35.8, "asymmetry": 0.61}, "Te3": {"Vzz_1e21_V_per_m2": -27.1, "asymmetry": 0.1}, "Te4": {"Vzz_1e21_V_per_m2": -38.2, "asymmetry": 0.55}}}, "ground_state": {"method": "r²SCAN+rVV10", "program": "dft", "energy_above_hull_meV_per_atom": 0, "magnetic_order": "none"}, "notes_on_the_results": {"notes": ["By Löwdin's projections, Ga1's p orbital along the axis of Vzz holds 0.60 electrons, and the two across it 0.65 each on average; Ga2's p orbital along the axis of Vzz holds 0.61 electrons, and the two across it 0.66 each on average; Ga3's p orbital along the axis of Vzz holds 0.61 electrons, and the two across it 0.65 each on average. These counts move charge from anions to cations, so they compare only between sites with like neighbours, and to about 0.03 electron. In our tests an imbalance of under 0.2 electron followed the gradient poorly.", "Where the asymmetry is near 1, Vzz's sign and axis say little."]}, "run_times": {"this_property": ["r²SCAN+rVV10 single point with electric field gradients (14 atoms, 96 k-points): 19 s on 16 vCPUs (AMD EPYC).", "r²SCAN+rVV10 single point (14 atoms, 96 k-points): 25 s on 16 vCPUs (AMD EPYC).", "Together these used 12 vCPU-minutes."]}}